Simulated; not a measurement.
{"formula": "Mg2CdSeS2", "space_group": "Cmc2_1", "property": "band gap's change with temperature", "method": {"name": "the non-adiabatic theory of Allen, Heine and Cardona, with r²SCAN's electrons and harmonic phonons from displaced atoms in a supercell, and a learned potential's thermal expansion", "program": "VASP 6.6.1, with our DFT code for the Born charges, the electronic permittivity and the expansion's effect on the gap; UPET 0.3.1 for the learned potentials; phonopy 4.13.0 to test the phonons; and our own scripts for the force constants, the longest polar waves, Fröhlich's estimate and the expansion", "known_error": "In our tests on tetrahedral group IV, III–V and II–VI semiconductors, 12 slopes near 300 K were typically 12% off measurement, mostly too gentle, and 15 zero-point shifts 40% off (most against the values in Miglio et al., arXiv:2011.12765), mostly too large in size, but other crystals may err far more: in LiH the method missed nearly all of the gap's measured fall from 0 to 300 K."}, "notes": ["Each shift, and each change of the cell, is from the static crystal, whose atoms are at rest. A band edge's shift is positive upward in energy. The edges' wave vectors are the ground state's, and a real or warm crystal may order its valleys otherwise. Excitons, spin–orbit coupling and the phonons' anharmonicity are left out.", "The thermal expansion is by the quasi-harmonic approximation to first order, in the learned potential PET-OMAD, on a structure that the potential relaxed and DFT didn't. Its strains are put on the cell that is given, and DFT gives their effect on the gap.", "Such potentials' expansions are typically 10 to 20% off measurement, and sometimes far more, and they often err on which axis expands more.", "The phonons were calculated in one supercell, of 96 atoms and with one wave vector for its electrons, and interpolated to a mesh of 12×12×14, with a correction for longer polar waves.", "A broadening of the levels by 20 meV leaves the polar phonons' part of the slope unsure by about 20%, and usually too steep.", "The interpolation has the atoms' dipoles but not their quadrupoles, which overstates the piezoelectric coupling to sound, and can steepen the gap's fall by a few hundredths of a meV/K.", "The vibrations are calculated without rVV10, in the cell that was relaxed with it.", "Fröhlich's binding, αħω, is what the field of the polar phonons alone would give a carrier at its band edge, and is only for comparison. Its mass is the square of the mean of √m over directions and over the edge's bands, a polar phonon's energy from the edge.", "The gap at 300 K is the ground state's gap plus the shift, so it has that gap's error.", "The remaining notes are on the crystal's structure and ground state.", "The gap in r²SCAN+rVV10 is typically 20 to 30% too narrow, by our tests."], "structure": {"cell": {"a": 12.379, "b": 7.112, "c": 6.644}, "sites": [["Mg", "8b", 0.1739, 0.1601, 0], ["Cd", "4a", 0, 0.3201, 0.4829], ["Se", "4a", 0, 0.3205, 0.8823], ["S", "8b", 0.1735, 0.1604, 0.3684]], "relaxed_in": "r²SCAN+rVV10", "starting_structure": "a calculated one from the Alexandria database"}, "values": {"slope_at_300_K_meV_per_K": -0.91, "zero_point_shift_meV": -175, "shift_at_300_K_meV": -357, "change_from_0_to_300_K_meV": -182, "band_gap_at_300_K_in_r²SCAN+rVV10_eV": 2.58, "by_vibrations_at_a_fixed_lattice": {"slope_at_300_K_meV_per_K": -0.86, "zero_point_shift_meV": -155, "shift_at_300_K_meV": -333}, "by_thermal_expansion": {"slope_at_300_K_meV_per_K": -0.05, "zero_point_shift_meV": -20, "shift_at_300_K_meV": -24}, "valence_edge_at_a_fixed_lattice": {"at": "Γ", "slope_at_300_K_meV_per_K": 0.52, "zero_point_shift_meV": 95, "shift_at_300_K_meV": 200}, "conduction_edge_at_a_fixed_lattice": {"at": "Γ", "slope_at_300_K_meV_per_K": -0.34, "zero_point_shift_meV": -60, "shift_at_300_K_meV": -133}, "frohlich_coupling": {"hole": 2.1, "electron": 0.82}, "frohlich_binding_meV": {"hole": 84, "electron": 32}, "frohlich_mass_m_e": {"hole": 1.7, "electron": 0.25}, "mean_electronic_permittivity": 4.5, "mean_static_permittivity": 7.3, "mean_polar_phonon_meV": 40, "mean_phonon_meV": 26, "rms_displacement_along_one_axis_pm": {"Mg": {"0 K": 6.0, "300 K": 11.6}, "S": {"0 K": 5.4, "300 K": 10.9}, "Se": {"0 K": 4.5, "300 K": 11.3}, "Cd": {"0 K": 4.6, "300 K": 12.9}}, "volume_change_in_a_learned_potential_percent": {"0 K": 0.5, "300 K": 0.57}, "axes_change_at_300_K_in_a_learned_potential_percent": {"a": 0.11, "b": 0.37, "c": 0.09}}, "ground_state": {"method": "r²SCAN+rVV10", "program": "our DFT code", "energy_above_hull_meV_per_atom": 59, "band_gap_eV": 2.93, "magnetic_order": "none"}, "notes_on_the_results": {"notes": ["A second learned potential, PET-MAD, gives its own expansion, likewise of a structure that it relaxed, which moves the gap by −20 meV at 0 K and −25 meV at 300 K, with a slope of −0.051 meV/K.", "Halving that mesh moves the shifts at 0 and 300 K by 17 and 1 meV, and the slope by 0.08 meV/K.", "In VASP's runs for the vibrations, the gap between the wave vectors of the ground state's edges is 2.98 eV before any shift."]}, "run_times": {"this_property": ["Our DFT code, r²SCAN single point (12 atoms, 72 k-points): 16 s on 4 vCPUs (AMD EPYC).", "Our DFT code, r²SCAN DFPT permittivity and Born charges with their ground state (12 atoms, 72 k-points, further k-points of its own for the field's response): 50 s on 16 vCPUs (Intel Xeon).", "The learned potential PET-OMAD, relaxation, and quasi-harmonic phonons in supercells (12-atom unit cell): 1.7 min on 4 vCPUs (AMD EPYC).", "Our DFT code, r²SCAN+rVV10 single point, 7 runs (12 atoms, 128 k-points): 21 to 28 s each on 4 vCPUs (AMD EPYC), summing to 2.9 min.", "Our DFT code, r²SCAN+rVV10 single point with band energies, 7 runs (12 atoms, 36 k-points, bands at 39 k-points): 8 to 13 s each on 16 vCPUs (AMD EPYC), summing to 65 s.", "The learned potential PET-MAD, relaxation, and quasi-harmonic phonons in supercells (12-atom unit cell): 2.5 min on 4 vCPUs (AMD EPYC).", "Our DFT code, r²SCAN+rVV10 single point with band energies, 3 runs (12 atoms, 36 k-points, bands at 7 k-points): 15 to 19 s each on 4 vCPUs (AMD EPYC), summing to 49 s."]}}